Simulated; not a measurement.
{"material": "Two layers of PtSe₂, antiparallel, with added electrons or holes", "series": ["Two layers of PtSe₂, antiparallel: the density of added electrons changes"], "method": "Plane-wave PAW DFT in VASP, for free-standing layers, in r²SCAN+rVV10, rev-vdW-DF2, rev-vdW-DF2 with spin–orbit coupling and LDA at 400 eV and 24×24 k-points. Each method's structures were relaxed with no field or carriers, and their atoms are held, so only the electrons respond. Electrons are added, or for a negative density taken away, with Fermi–Dirac fillings at 300 K and a truncated Coulomb interaction. So their field is the same on both sides, as between two distant, equal gates. A point is null where that field would pull the electrons out into the vacuum. Energies are the electrons' free energies. There is no magnetism, and spin–orbit coupling only where it's named, though it can decide which valleys the carriers fill. VASP's BRMIX warning comes at the first mixing, since the runs start from neutral atoms. At +0.3, +1 and +3×10¹³ electrons/cm² the carriers can fill light pockets, so all but the energies are from 45×45 k-points. With added holes or electrons, the band edge is also sought between the k-points, every 0.02 Å⁻¹ along the lines of symmetry. Each layer's type of structure is assumed, and it may never have been made in that form. The FFT grids are set by hand, so that compared runs share them, and VASP warns wherever one is under its accurate size.", "definitions": "A stacking's letters are its planes' sites from the bottom, with capitals for the anions and a space between layers. Two layers are parallel if the sites run the same way from the first plane of each to its second. In the eclipsed stacking the facing anions lie over each other, and the hollow ones are a third and two thirds of the cell's long diagonal from it. The bridge lies midway between the hollows. The second hollow is the first's mirror image, with the opposite steps. The potential's step is the electrostatic potential in the vacuum above less that below, and so is positive where the dipole points up. With carriers, each side's sloping potential is carried on to the plane midway between the outermost atoms. Each list runs over the stated points.", "known_errors": ["Against measurements, r²SCAN+rVV10's mean absolute error, as a share of their mean, is 38% for the steps of MoS₂'s and WSe₂'s bilayers with up to 5×10¹² carriers/cm² (Deb et al., arXiv:2206.12215; 9 values, mostly too high; 82% in changes between like cases, with 8 of 13 the right way; mark missed). The marks are our own, and were set beforehand. In rev-vdW-DF2 with spin–orbit coupling the error is 52%, with 13 of those changes the right way. Those devices had one gate, where this calculation has two, and their authors warn that the probe underestimates the step under a gate.", "With the atoms held, the lattice's own response is missing."], "added_electrons_1e13_per_cm2": [-3, -1, -0.3, 0, 0.3, 1, 3], "first hollow (AbC AcB)": {"potential's_step_mV": {"r²SCAN+rVV10": [75.0, 78.7, 80.0, 80.6, 78.7, 74.4, 62.9], "LDA": [107.5, 109.0, 109.4, 109.6, 108.5, 105.9, 97.9]}, "carriers'_share_on_each_layer_from_the_bottom": {"r²SCAN+rVV10": [[0.52, 0.48], [0.52, 0.48], [0.52, 0.48], null, [0.45, 0.55], [0.45, 0.55], [0.45, 0.55]], "LDA": [[0.52, 0.48], [0.52, 0.48], [0.52, 0.48], null, [0.46, 0.54], [0.46, 0.54], [0.46, 0.54]]}, "Fermi_level_over_the_carriers'_band_edge_meV": {"r²SCAN+rVV10": [6.0, 40.0, 73.0, null, -50.0, -15.0, 26.0], "LDA": [-6.0, 31.0, 64.0, null, -45.0, -9.0, 33.0]}}, "energies_meV_per_cell": {"the bridge over the first hollow (AbC AcB)": {"r²SCAN+rVV10": [26.74, 25.72, 25.29, 25.09, 25.05, 24.93, 24.43], "LDA": [37.73, 37.16, 36.88, 36.75, 36.57, 36.17, 34.99]}}, "r²SCAN+rVV10_structure_of_the_first_hollow": {"cell_A": [[3.1932, -1.8436, 0.0], [3.1932, 1.8436, 0.0], [0.0, 0.0, 23.0]], "fractional_positions": {"Se": "0.0000 0.0000 0.3199; 0.6667 0.6667 0.4352; 0.0000 0.0000 0.5647; 0.3333 0.3333 0.6801", "Pt": "0.3333 0.3333 0.3778; 0.6667 0.6667 0.6223"}}, "run_times": ["r²SCAN+rVV10 relaxation in VASP, 3 runs (3 to 6 atoms): 47 to 256 s each on 8 vCPUs (AMD EPYC, Intel Xeon).", "r²SCAN+rVV10 relaxation in VASP (6 atoms): 481 s on 16 vCPUs (AMD EPYC).", "r²SCAN+rVV10 single point and bands with carriers in VASP, 6 runs (6 atoms): 98 to 409 s each on 32 vCPUs (AMD EPYC, Intel Xeon).", "r²SCAN+rVV10 single point with carriers in VASP, 11 runs (6 atoms): 70 to 205 s each on 32 vCPUs (AMD EPYC, Intel Xeon).", "rev-vdW-DF2 relaxation in VASP, 3 runs (3 to 6 atoms): 85 to 305 s each on 8 vCPUs (AMD EPYC, Intel Xeon).", "rev-vdW-DF2 single point and bands with carriers in VASP, 3 runs (6 atoms): 92 to 109 s each on 16 vCPUs (AMD EPYC).", "rev-vdW-DF2 single point with carriers in VASP, 4 runs (6 atoms): 47 to 85 s each on 16 vCPUs (AMD EPYC).", "rev-vdW-DF2 single point and bands with carriers in VASP, 3 runs (6 atoms): 129 to 205 s each on 32 vCPUs (AMD EPYC, Intel Xeon).", "rev-vdW-DF2 single point with carriers in VASP, 7 runs (6 atoms): 66 to 108 s each on 32 vCPUs (AMD EPYC, Intel Xeon).", "rev-vdW-DF2 single point and bands with carriers and spin–orbit coupling in VASP, 6 runs (6 atoms): 268 to 1,215 s each on 32 vCPUs (AMD EPYC, Intel Xeon).", "rev-vdW-DF2 single point with carriers and spin–orbit coupling in VASP, 11 runs (6 atoms): 249 to 633 s each on 32 vCPUs (AMD EPYC, Intel Xeon).", "LDA relaxation in VASP, 3 runs (3 to 6 atoms): 50 to 245 s each on 8 vCPUs (AMD EPYC, Intel Xeon).", "LDA single point and bands with carriers in VASP, 3 runs (6 atoms): 79 to 100 s each on 16 vCPUs (AMD EPYC).", "LDA single point with carriers in VASP, 4 runs (6 atoms): 48 to 77 s each on 16 vCPUs (AMD EPYC, Intel Xeon).", "LDA single point and bands with carriers in VASP, 3 runs (6 atoms): 135 to 186 s each on 32 vCPUs (AMD EPYC, Intel Xeon).", "LDA single point with carriers in VASP, 7 runs (6 atoms): 45 to 78 s each on 32 vCPUs (AMD EPYC, Intel Xeon)."]}